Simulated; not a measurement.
{"formula": "La2ScAlS6", "space_group": "P2_1/c", "property": "large polarons", "method": {"name": "r²SCAN, by Fröhlich's model and Feynman's solution of it, from the band masses, the Born charges and the vibrations at Γ", "program": "dft", "known_error": "In our tests on six simple semiconductors and halides, the electrons' coupling lay within 20% of the value that follows from measurements in five (listed by Devreese, arXiv:cond-mat/0004497) and was half of it in CuCl (whose measured phonon we took from memory), and holes, edges of d or f bands and compounds of Pb, Bi or Po weren't tested."}, "notes": ["Masses are in electron masses, at the polar phonons' energy from each band edge, and α is the Fröhlich coupling. The model leaves out short-range forces, which can trap a carrier whatever its α.", "Here k is in the reciprocal vectors of the cell that is given.", "The remaining notes are on the crystal's structure and ground state.", "The gap in r²SCAN is typically 20 to 30% too narrow, by our tests."], "caution": "Some of these results are doubtful; see the notes after them.", "structure": {"cell": {"a": 6.523, "b": 7.056, "c": 11.451, "beta": 124.4}, "sites": [["La", "4e", 0.282, 0.0912, 0.752], ["Sc", "2a", 0, 0, 0], ["Al", "2d", 0.5, 0, 0.5], ["S", "4e", 0.1547, 0.0204, 0.2585], ["S", "4e", 0.2449, 0.6839, 0.0508], ["S", "4e", 0.3709, 0.1977, 0.052]], "relaxed_in": "r²SCAN", "starting_structure": "a calculated one from the Alexandria database"}, "values": {"electron_frohlich_coupling": null, "electron_polaron_binding_meV": null, "electron_polaron_mass_m_e": null, "hole_frohlich_coupling": 1.46, "hole_polaron_binding_meV": 62, "hole_polaron_mass_m_e": 0.84, "mean_longitudinal_polar_phonon_meV": 41}, "ground_state": {"method": "r²SCAN", "program": "dft", "energy_above_hull_meV_per_atom": 28, "magnetic_order": "none"}, "notes_on_the_results": {"notes": ["ε∞ is 7.08 and ε₀ is 21.8, and 1/ε∞ − 1/ε₀, as a mean over directions, is 0.0952. The longitudinal polar modes that screen most lie between 31 and 50 meV.", "Electrons, at Γ: the conductivity mass is 0.87, and α uses ⟨√m⟩² = 0.92. Summed over the polar modes, α is 1.68, and with a mean phonon of 41 meV the length √(ħ/2mω) is 10.0 Å. The polaron is bound by 70.9 meV, and its mass is 1.2. None of these numbers for the electrons counts as a value, since in r²SCAN another valley at the zone-boundary point k = (0.5, 0.5, −0.5), or a flat stretch of the band, lies within 0.05 eV of their edge, and the model leaves that out.", "Holes, at Γ: the conductivity mass is 0.60, and α uses ⟨√m⟩² = 0.70. Summed over the polar modes, α is 1.46, and with a mean phonon of 41 meV the length √(ħ/2mω) is 11.5 Å. The polaron is bound by 61.7 meV, and its mass is 0.84. With the band's anisotropy, the coupling is taken to add to the polaron's mass as α = 1.80 would in a round band. By direction and band, the masses run from about 0.26 to 1.4 or more, so one mass stands for them only roughly."]}, "run_times": {"this_property": ["r²SCAN DFPT Γ-point phonons, permittivity and Born charges with their ground state (20 atoms, 36 k-points, further k-points of its own for the field's response): 1.7 min on 16 vCPUs (Intel Xeon).", "r²SCAN single point with band energies, 3 runs (20 atoms, 24 k-points): from 11 s (bands at 25 k-points) to 22 s (bands at 105 k-points) on 16 vCPUs (Intel Xeon), summing to 48 s.", "r²SCAN single point with band energies (20 atoms, 24 k-points, bands at 10 k-points): 24 s on 4 vCPUs (Intel Xeon).", "Together these used 42 vCPU-minutes."]}}